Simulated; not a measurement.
{"formula": "Mn2O3F", "space_group": "Amm2", "property": "band gap", "method": {"name": "HSE06, without phonons or spin–orbit coupling", "program": "dft", "known_error": "In our tests on 44 magnetic insulators of 3d metals, HSE06 missed the measured gap, mostly an edge of absorption, by 0.7 eV on average, and was usually too wide."}, "notes": ["HSE06 can hold up moments and open a false gap in a compound that is really a metal, as many with one d electron or a mixed valence are.", "The remaining notes are on the crystal's structure and ground state.", "r²SCAN+U can choose the wrong magnetic order, or give one to a crystal that really has none."], "caution": "The crystal's structure or ground state is in some doubt; see the notes after the results.", "structure": {"cell": {"a": 8.895, "b": 6.229, "c": 6.506}, "sites": [["Mn", "2a", 0, 0, 0], ["Mn", "2b", 0.5, 0, 0.4831], ["Mn", "4c", 0.1665, 0, 0.4745], ["Mn", "4c", 0.3323, 0, 0.9517], ["O", "2a", 0, 0, 0.2867], ["O", "4c", 0.3306, 0, 0.6642], ["O", "4e", 0.5, 0.1957, 0.9574], ["O", "8f", 0.1672, 0.1916, 0.979], ["F", "2a", 0, 0, 0.701], ["F", "4c", 0.3431, 0, 0.2567]], "relaxed_in": "r²SCAN+U (U = 1.7 eV on Mn)", "starting_structure": "a calculated one from the Materials Project"}, "values": {"band_gap_eV": 0.33, "gap_type": "direct", "valence_top_at": "Γ", "conduction_bottom_at": "Γ", "least_direct_gap_eV": 0.33, "sizes_of_the_largest_moments_within_atomic_spheres_μB": {"Mn": 3.36}}, "ground_state": {"method": "r²SCAN+U", "program": "dft", "energy_above_hull_meV_per_atom": 46, "band_gap_eV": 0.0, "magnetic_order": "ferromagnetic", "kind_of_order_is_decided_in_this_method": false}, "notes_on_the_results": {"notes": ["Both edges belong to the majority spin.", "The remaining notes are on the crystal's structure and ground state.", "Another structure of this formula, one from the Materials Project in space group Amm2 too but with its atoms arranged differently, lies 12 meV per atom below the crystal.", "The crystal comes out as a metal with its U, which suits insulators: a U favours moments, and an order of charges or orbitals that would open a gap can be missed."]}, "run_times": {"this_property": ["HSE06 single point with band energies, 4 runs (18 atoms, 108 k-points, spin-polarised): from 2.2 min (bands at 5 k-points) to 2.7 min (bands at 12 k-points) on 16 vCPUs (Intel Xeon), summing to 9.8 min.", "PBEsol+U single point, 6 runs (18 atoms, 16 k-points, spin-polarised): 14 to 22 s each on 4 vCPUs (Intel Xeon), summing to 1.8 min.", "PBEsol+U search for the lowest filling of the orbitals (18 atoms, 16 k-points, spin-polarised, light settings): 32 s on 4 vCPUs (Intel Xeon).", "Together these used 2.8 vCPU-hours."]}}